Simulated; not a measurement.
{"formula": "AlAmTeO6", "space_group": "P-31c", "property": "refractive index and optical absorption", "method": {"name": "r²SCAN by independent particles, moved to HSE06's gap, without excitons, local fields, phonons or spin–orbit coupling", "program": "dft", "known_error": "We have no test on magnets, and in our tests on 54 other crystals with direct gaps over 1.2 eV, it missed the refractive index measured below the gap by 3% on average."}, "notes": ["Spin–orbit coupling, which is left out, splits a partly filled f shell, and may change the gap and this spectrum markedly.", "The onsets share the error of HSE06's gap. We have no test on such magnets, and in our tests on four magnetic dioxides of actinides HSE06 missed the measured gap by 0.3 eV on average.", "Coordinates of k are in the reciprocal axes of the conventional cell.", "The remaining notes are on the crystal's structure and ground state.", "Nearly all the compounds of Am from which the hull is built are copies of like elements' compounds, so a missing competing phase is likelier than usual.", "A partly filled 5f shell has several states in r²SCAN, and a calculation can end in one that is up to 0.1 eV per atom above the lowest, with another gap and another ranking of the magnetic orders. In our tests against measurement, r²SCAN bound trivalent americium too weakly, by about 0.8 eV for each Am atom, and tetravalent by 0.4. So it can make americium divalent where it really isn't.", "The ground state's moments on americium are the spins alone, without the orbital moments that spin–orbit coupling brings. In trivalent americium, the usual kind, the orbital moment cancels the spin, so americium may really have no moment.", "r²SCAN puts the filled 5f levels of americium too high and the empty ones too low, so the real gap may be much wider than r²SCAN's, as it was by 1.5 to 2 eV in our tests of three dioxides.", "With spin–orbit coupling a gap in r²SCAN is usually too narrow, so it needn't be nearer the real one than the gap without.", "r²SCAN can choose the wrong magnetic order, or give one to a crystal that really has none."], "caution": "Some of these results are doubtful; see the notes after them.", "values": {"refractive_index_at_long_wavelengths": 1.85, "electronic_permittivity": 3.41, "refractive_index_at_589_nm": 1.88, "refractive_index_at_589_nm_by_polarisation": {"across c": 1.88, "along c": 1.89}, "birefringence_at_long_wavelengths": 0.006, "birefringence_at_589_nm": 0.015, "abbe_number": 31, "onset_of_direct_absorption_at_1_per_μm_eV": 3.36, "onset_above_band_gap_eV": 0.08, "onset_of_direct_absorption_at_10_per_μm_eV": 3.42, "direct_absorption_at_589_nm_per_μm": 0, "efficiency_of_an_ideal_solar_cell_0.5_μm_thick_by_direct_absorption_percent": 1.4}, "structure": {"cell": {"a": 5.05, "c": 10.214}, "sites": [["Al", "2c", "1/3", "2/3", 0.25], ["Am", "2b", 0, 0, 0], ["Te", "2d", "2/3", "1/3", 0.25], ["O", "12i", 0.0022, 0.3728, 0.1458]], "relaxed_in": "r²SCAN", "starting_structure": "a guess, made by putting other elements into another crystal's structure, with its cell estimated from like compounds, by learned potentials and a fit to DFT's volumes"}, "ground_state": {"method": "r²SCAN", "program": "dft", "energy_above_hull_meV_per_atom": 0, "magnetic_order": "ferromagnetic", "kind_of_order_is_decided_in_this_method": false}, "notes_on_the_results": {"notes": ["Every transition is moved up by 2.67 eV, which makes the least direct gap 3.33 eV, as in HSE06. The band gap in HSE06 is 3.28 eV, and without phonons nothing is absorbed between the two.", "The transition across r²SCAN's least direct gap, at a point near k = (0.41, 0.18, 0.26), is forbidden or nearly so: its Kane energy 2|p|²/m is under 0.01 eV. No transition at that point up to 3.0 eV higher has a mean Kane energy of 1 eV. But absorption is strong just above that gap, so the transition across the least direct gap doesn't describe the edge.", "The polarisations' onsets lie close together: their spread, from where one reaches 1 per μm to where all do, is 0.02 eV.", "Up to 10 eV, the mean ε₂, smoothed by 0.1 eV, has peaks of 1.1 at 3.5 eV, 0.34 at 4.3 eV, 0.66 at 6.2 eV and 3.0 at 8.5 eV.", "The shift exceeds the gap that it corrects, so the strength of the absorption near the edge is uncertain. Where that absorption is strong, the index is uncertain too, even at long wavelengths. In a magnet one shift for all transitions is crude, and those within an ion's own shell, which colour many such crystals, are missing. Its magnetic order, with its orbitals, has less symmetry than the given structure, and so adds to any difference between polarisations. Domains, or warmth, would average that part out. With Am, spin–orbit coupling could lower the edge by anything from almost nothing to about 1.2 eV, and no value from this spectrum is corrected for that. If p, d or f levels of Am and Te form a band edge, spin–orbit coupling mixes them, which can brighten a weak or forbidden transition, though not one that parity forbids. r²SCAN misplaces the f levels of Am, so the transitions from or to them are unreliable.", "The order of its spins splits polarisations that the given structure makes alike, so the spread of the onsets is unsure, and the birefringence may owe something to that order.", "The remaining notes are on the crystal's structure and ground state.", "The magnetic order is undecided, since the lowest states are too close to rank with confidence.", "A distortion to a lower symmetry strains the crystal by up to 0.8% and shifts atoms by up to 0.02 Å, which is averaged out in the structure that is given."]}, "run_times": {"this_property": ["HSE06 single point with band energies, 2 runs (18 atoms, 30 k-points, bands at 12 k-points, spin-polarised): 6.5 to 13 min each on 16 vCPUs (Intel Xeon).", "PBEsol+U single point, 2 runs (18 atoms, 12 k-points, spin-polarised): 20 to 21 s each on 4 vCPUs (Intel Xeon).", "PBEsol+U search for the lowest filling of the orbitals (18 atoms, 12 k-points, spin-polarised, light settings): 92 s on 4 vCPUs (Intel Xeon).", "r²SCAN single point with independent-particle optics, 2 runs (18 atoms, 180 k-points, spin-polarised): 3.2 min (1 k-point for the optics, 47 empty bands) and 15 min (75 empty bands, k·p interpolation between the k-points) on 16 vCPUs (Intel Xeon).", "Together these used 10 vCPU-hours."]}}